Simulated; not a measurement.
{"formula": "Ca3OsO6", "space_group": "P2_1/c", "property": "band gap", "method": {"name": "HSE06, without phonons or spin–orbit coupling", "program": "dft", "known_error": "In our one test on a magnet of a 4d or 5d metal HSE06's gap was about 2 eV wider than the measured one, and in 44 magnetic insulators of 3d metals it missed by 0.7 eV on average."}, "notes": ["Whether the gap is direct is judged in the zone of the magnetic cell, which is twice as large as the crystal's primitive cell and folds its bands.", "Spin–orbit coupling, which is left out, may change this gap.", "The remaining notes are on the crystal's structure and ground state.", "The measured crystal that matches it was made under high pressure, and may be only metastable at normal pressure.", "The magnetic orders were compared without spin–orbit coupling, which is strong on Os, and can change which is lowest.", "r²SCAN can choose the wrong magnetic order, or give one to a crystal that really has none."], "caution": "Some of these results are doubtful; see the notes after them.", "values": {"band_gap_eV": 1.37, "gap_type": "indirect", "least_direct_gap_eV": 1.45, "band_gap_with_spin_orbit_eV": null}, "structure": {"cell": {"a": 5.531, "b": 5.797, "c": 9.658, "beta": 124.6}, "sites": [["Ca", "2a", 0, 0, 0], ["Ca", "4e", 0.2249, 0.0614, 0.7447], ["Os", "2d", 0.5, 0, 0.5], ["O", "4e", 0.1603, 0.1811, 0.4434], ["O", "4e", 0.2654, 0.7261, 0.4321], ["O", "4e", 0.3889, 0.0478, 0.2745]], "relaxed_in": "r²SCAN", "starting_structure": "a measured one from the Crystallography Open Database"}, "ground_state": {"method": "r²SCAN", "program": "dft", "energy_above_hull_meV_per_atom": 0, "band_gap_eV": 0.21, "band_gap_with_spin_orbit_eV": 0.17, "magnetic_order": "antiferromagnetic"}, "notes_on_the_results": {"notes": ["HSE06 can hold up moments and open a false gap in a compound of a 4d or 5d metal that is really a metal, as many ruthenates and molybdates are.", "HSE06 with spin–orbit coupling isn't set up here for magnets. The change that the coupling makes in r²SCAN would leave a gap of 1.33 eV, but what it does to this partly filled shell there needn't hold in HSE06.", "The remaining notes are on the crystal's structure and ground state.", "The ground state's band edges weren't searched for again with spin–orbit coupling, so its gap with that may be too wide."]}, "run_times": {"this_property": ["HSE06 single point with band energies (40 atoms, 18 k-points, bands at 9 k-points, spin-polarised): 79 s on 32 vCPUs (AMD EPYC)."]}}